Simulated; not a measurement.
{"formula": "Cs2LaAcO4", "space_group": "P2/m", "property": "relaxed structure and formation energy", "method": {"name": "r²SCAN", "program": "dft", "known_error": "On oxides and halides in our tests, it missed measured formation enthalpies by 0.07 eV per atom and volumes by 1% on average."}, "notes": ["A learned potential took the relaxation's first steps, and DFT finished it. No distortion of lower symmetry was looked for, except any that an order of spins or orbitals brings, so the crystal may be unstable against one.", "The values with spin–orbit coupling rest on a further run, with no atom moved. All the others leave it out.", "The hull is built from a list of measured and predicted phases of these elements, in the same method. Most of those were relaxed by a learned potential and then loosely by DFT, which in a few left the potential's cell as it was.", "A label such as Cs1 counts that element's sites, in the structure's order.", "The formation energy is relative to bcc Cs, double hcp La, fcc Ac and O₂ molecules.", "Our list of phases has no other structure of this formula, so none was compared.", "Actinium has no stable isotope, so this crystal is radioactive.", "The gap in r²SCAN is typically 20 to 30% too narrow, by our tests.", "With spin–orbit coupling a gap in r²SCAN is usually too narrow, so it needn't be nearer the real one than the gap without."], "structure": {"cell": {"a": 6.643, "b": 3.836, "c": 7.27, "beta": 107.74}, "sites": [["Cs", "1a", 0, 0, 0], ["Cs", "1e", 0.5, 0.5, 0], ["La", "1f", 0, 0.5, 0.5], ["Ac", "1g", 0.5, 0, 0.5], ["O", "2m", 0.2178, 0, 0.6721], ["O", "2n", 0.2681, 0.5, 0.3264]], "relaxed_in": "r²SCAN", "before_relaxation": {"source": "a calculated one from the Alexandria database", "space_group": "P2/m", "cell": {"a": 6.673, "b": 3.852, "c": 7.323, "beta": 107.64}, "sites": [["Cs", "1a", 0, 0, 0], ["Cs", "1e", 0.5, 0.5, 0], ["La", "1f", 0, 0.5, 0.5], ["Ac", "1g", 0.5, 0, 0.5], ["O", "2m", 0.2175, 0, 0.6704], ["O", "2n", 0.269, 0.5, 0.3272]]}}, "values": {"formation_energy_eV_per_atom": -2.76, "energy_above_hull_meV_per_atom": 8, "cohesive_energy_eV_per_atom": 5.28, "band_gap_eV": 2.76, "gap_is_direct": true, "least_direct_gap_eV": 2.76, "density_g_per_cm3": 6.55, "volume_Å3_per_atom": 22.06, "magnetic_order": "none", "formation_energy_with_spin_orbit_eV_per_atom": -2.76, "band_gap_with_spin_orbit_eV": 2.52, "least_direct_gap_with_spin_orbit_eV": 2.52, "dimensions_of_bonding": 3, "is_polar": false, "nearest_neighbours_Å": {"La–O": 2.48, "Ac–O": 2.54, "Cs–O": 3.14}, "neighbours": {"Cs1": "6 O (2 at 3.14 and 4 at 3.15 Å)", "Cs2": "6 O (4 at 3.19 and 2 at 3.20 Å)", "La": "6 O (2 at 2.48 and 4 at 2.50 Å) [LaO₆ octahedron, angles 80 to 100°]", "Ac": "6 O (4 at 2.54 and 2 at 2.55 Å) [AcO₆ octahedron, angles 80 to 100°]", "O1": "2 La at 2.50 Å, 1 Ac at 2.55 Å and 3 Cs (1 at 3.14 and 2 at 3.19 Å)", "O2": "1 La at 2.48 Å, 2 Ac at 2.54 Å and 3 Cs (2 at 3.15 and 1 at 3.20 Å)"}, "shortest_distances_of_other_pairs_Å": {"Cs–Cs": 3.84, "La–La": 3.84, "Ac–Ac": 3.84, "La–Ac": 3.84}, "lowest_mixture_of_other_formulas": [{"formula": "CsAcO2", "space_group": "P6_3/mmc", "share_of_atoms": 0.5, "formation_energy_eV_per_atom": -2.734, "structure_is_by_analogy": true}, {"formula": "CsLaO2", "space_group": "P6_3/mmc", "share_of_atoms": 0.5, "formation_energy_eV_per_atom": -2.801, "structure_is_from": "the Materials Project"}], "energy_above_that_mixture_meV_per_atom": 8}, "notes_on_the_results": {"notes": ["Through its 6 O, La shares edges with 2 La and 4 Ac. Through its 6 O, Ac shares edges with 4 La and 2 Ac. That count leaves out Cs.", "No moments survive from a start with parallel spins.", "The band gap is direct, at the zone-boundary point k = (0.5, 0.5, −0.5). Here k is in the reciprocal axes of the conventional cell."]}, "run_times": {"relaxation_and_ground_state": ["The learned potential PET-MAD, first guess at the structure, which DFT may not use (8 atoms): 11 s on 4 vCPUs (AMD EPYC).", "r²SCAN single point, 3 runs (8 atoms): from 7 s (32 k-points) to 32 s (54 k-points, spin-polarised) on 4 vCPUs (Intel Xeon), summing to 66 s.", "r²SCAN relaxation (8 atoms, 54 k-points, 6 steps): 35 s on 4 vCPUs (Intel Xeon).", "r²SCAN single point with band energies, 2 runs (8 atoms, 54 k-points): 16 s (bands at 18 k-points) and 32 s (bands at 128 k-points) on 4 vCPUs (Intel Xeon).", "r²SCAN+SOC single point with band energies (8 atoms, 32 k-points, bands at 11 k-points): 47 s on 4 vCPUs (Intel Xeon).", "r²SCAN+SOC single point with band energies (8 atoms, 32 k-points, with a search for the band edges over many further k-points): 2.3 min on 16 vCPUs (Intel Xeon).", "Together these used 51 vCPU-minutes."]}}